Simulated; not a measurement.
{"formula": "Sn2P2Se6", "space_group": "P2_1/c", "property": "Seebeck coefficient against doping and temperature", "of": {"carriers": "holes"}, "method": {"name": "Boltzmann equation at a constant relaxation time, on HSE06's bands with spin–orbit coupling, as our own script fitted them to its levels and r²SCAN's", "program": "The DFT code and BoltzTraP2 26.3.1", "known_error": "In our only tests with gaps over 1 eV in r²SCAN, on three oxides and TiCoSb, whose gaps reach 2.2 eV, it fell short of all 14 measured coefficients, typically by a third. Our checks add no k-points between the lines that a note describes, so a value can occasionally be off by several times what they show, above all where many bands cross near an edge, as in a supercell."}, "notes": ["Each mass is that of one parabolic band with as many holes and the same conductivity or Seebeck coefficient.", "The values without an axis are for grains of all orientations side by side. In so low a symmetry the axes are the conductivity's principal ones, which are found anew at each doping and temperature.", "While one sign of carrier conducts, the coefficient depends on how the relaxation time changes with energy, and not on its length. The second set of values has scattering in proportion to the density of states, which in doped crystals missed measurements by more, nearly always falling short, and sometimes had the wrong sign.", "The highest power factor is sought among the dopings of 10¹⁷ to 10²¹ per cm³ that give the coefficient the carriers' own sign, and leave the Fermi level within 0.5 eV of the gap.", "Doping only moves the Fermi level in the static crystal's bands, which is crude at 10²¹ per cm³. Phonon drag and polarons are left out, and whether the crystal can be so doped or so heated isn't calculated.", "The remaining notes are on the crystal's structure and ground state.", "The gap in r²SCAN+rVV10 is typically 20 to 30% too narrow, by our tests."], "structure": {"cell": {"a": 6.852, "b": 7.673, "c": 11.909, "beta": 124.36}, "sites": [["Sn", "4e", 0.2482, 0.128, 0.2891], ["P", "4e", 0.1224, 0.6062, 0.0673], ["Se", "4e", 0.1048, 0.1881, 0.9412], ["Se", "4e", 0.2912, 0.6985, 0.9646], ["Se", "4e", 0.3783, 0.0065, 0.7669]], "relaxed_in": "r²SCAN+rVV10", "starting_structure": "a measured one from the Crystallography Open Database"}, "values": {"net_doping_per_cm3": [1e+18, 1e+19, 1e+20, 1e+21], "seebeck_coefficient_microvolt_per_K": {"300 K": [548, 352, 167, 63], "600 K": [656, 458, 266, 107], "900 K": [714, 516, 320, 138]}, "seebeck_coefficient_with_scattering_by_density_of_states_microvolt_per_K": {"300 K": [493, 296, 111, -17], "600 K": [581, 383, 189, 27], "900 K": [641, 443, 247, 70]}, "seebeck_coefficient_by_axis_microvolt_per_K": {"best conducting": {"300 K": [546, 349, 163, 56], "600 K": [647, 449, 256, 96], "900 K": [702, 504, 308, 126]}, "second": {"300 K": [543, 346, 162, 62], "600 K": [653, 455, 263, 108], "900 K": [714, 516, 320, 140]}, "third": {"300 K": [585, 388, 204, 88], "600 K": [700, 502, 307, 133], "900 K": [748, 550, 353, 161]}}, "conductivity_over_relaxation_time_1e18_per_ohm_m_s": {"300 K": [0.039, 0.38, 3.6, 21], "600 K": [0.026, 0.26, 2.5, 17], "900 K": [0.018, 0.18, 1.8, 14]}, "conductivity_over_relaxation_time_by_axis_1e18_per_ohm_m_s": {"best conducting": {"300 K": [0.06, 0.6, 5.5, 30], "600 K": [0.039, 0.39, 3.6, 23], "900 K": [0.026, 0.26, 2.5, 18]}, "second": {"300 K": [0.045, 0.44, 4.0, 22], "600 K": [0.029, 0.29, 2.7, 18], "900 K": [0.02, 0.2, 2.0, 15]}, "third": {"300 K": [0.011, 0.11, 1.1, 10], "600 K": [0.01, 0.1, 1.0, 8.7], "900 K": [0.0086, 0.086, 0.84, 7.4]}}, "undoped_seebeck_coefficient_microvolt_per_K": {"900 K": -477}, "undoped_seebeck_coefficient_with_scattering_by_density_of_states_microvolt_per_K": {"900 K": -817}, "undoped_seebeck_coefficient_by_axis_microvolt_per_K": {"best conducting": {"900 K": -653}, "second": {"900 K": 148}, "third": {"900 K": -459}}, "undoped_conductivity_over_relaxation_time_1e18_per_ohm_m_s": {"900 K": 0.00039}, "undoped_conductivity_over_relaxation_time_by_axis_1e18_per_ohm_m_s": {"best conducting": {"900 K": 0.00076}, "second": {"900 K": 0.00021}, "third": {"900 K": 0.0002}}, "undoped_carriers_of_each_sign_per_cm3": {"900 K": 5700000000000000.0}, "fermi_level_below_the_valence_band_top_eV": {"300 K": [-0.1, -0.04, 0.03, 0.16], "600 K": [-0.27, -0.15, -0.03, 0.13], "900 K": [-0.48, -0.3, -0.12, 0.09]}, "conductivity_mass_in_electron_masses": {"300 K": [0.73, 0.73, 0.79, 1.4], "600 K": [1.1, 1.1, 1.1, 1.7], "900 K": [1.5, 1.5, 1.6, 2.1]}, "seebeck_mass_in_electron_masses": {"300 K": [1.5, 1.5, 1.5, 2.2], "600 K": [1.8, 1.8, 1.8, 1.9], "900 K": [1.8, 1.8, 1.8, 1.8]}, "highest_power_factor_over_relaxation_time_1e10_W_per_m_K2_s": {"300 K": 10, "600 K": 23, "900 K": 28}, "doping_at_that_power_factor_per_cm3": {"300 K": 1e+20, "600 K": 4e+20, "900 K": 6e+20}, "seebeck_coefficient_at_that_power_factor_microvolt_per_K": {"300 K": 149, "600 K": 162, "900 K": 181}, "gap_of_these_bands_eV": 1.67}, "ground_state": {"method": "r²SCAN+rVV10", "program": "dft", "energy_above_hull_meV_per_atom": 12, "magnetic_order": "none"}, "notes_on_the_results": {"notes": ["The bands are r²SCAN's, corrected by a fit to HSE06's own levels at 35 k-points. Near the edges the fit misses a point that is left out of it by about 4 meV, on average.", "The bands have a gap of 1.67 eV, against a gap of 1.36 eV in r²SCAN with spin–orbit coupling.", "Within 0.3 eV of their top, the valence bands have maxima at a point near k = (0, 0.31, 0) (2 valleys), at a point near k = (0.45, 0, −0.62) (2 valleys, 0.11 eV lower), at a point near k = (0.18, 0.5, −0.32) (2 valleys, 0.12 eV lower) and at a point near k = (0, 0.17, 0) (2 valleys, 0.25 eV lower). Here k is in the reciprocal axes of the conventional cell. Valleys with a barrier of under 15 meV between them count as one. Where two bands cross, the interpolation can make the crossing look like a valley.", "The sums count the calculated bands' states within 1.2 eV of the band edges, with BoltzTraP2's limit on the Fermi function's argument (fd._FD_XMAX) set to 60. For the second set, our script finds the mean squared velocity at each energy in bins of 0.005 meV, on up to eight randomly shifted k-meshes.", "BoltzTraP2 interpolated the bands from 2,047 k-points that symmetry leaves distinct, and misses further points near the edges by about 2 meV. The crystal's lattice planes lie up to 9.8 Å apart, so each k-point near a band edge was put on a line of 16 across the zone, at right angles to those planes. As a check, the sums were repeated with lines of half as many, and with a Fourier series that is smoother from one line to the next, each time with other random shifts. That changes the given tables of Seebeck coefficients and conductivities by 2% or less, with a coefficient's size taken as at least 86 μV/K and at most 500.", "The undoped values hang on the gap, and the coefficient above all on the assumption that electrons and holes have the same relaxation time. At 900 K they hold only for a perfect crystal, since a real one's defects can outnumber so few carriers. At 300 and 600 K so few carriers cross the gap that they aren't given."]}, "run_times": {"this_property": ["r²SCAN single point (20 atoms, 24 k-points): 20 s on 4 vCPUs (AMD EPYC).", "r²SCAN single point (20 atoms, 72 k-points): 13 s on 16 vCPUs (AMD EPYC).", "r²SCAN single point with band energies, 3 runs (20 atoms, 24 k-points): from 14 s (bands at 44 k-points) to 22 s (bands at 71 k-points) on 16 vCPUs (AMD EPYC), summing to 52 s.", "r²SCAN+SOC single point with band energies, 39 runs (20 atoms, 24 k-points): from 19 s (bands at 5 k-points) to 14 min (bands at 59 k-points) on 16 vCPUs, summing to 1.8 h.", "Gaussian-process model of a hybrid's correction to the bands, 3 runs: 3 s each on 4 vCPUs (Intel Xeon), summing to 9 s.", "HSE06+SOC single point with band energies, 5 runs (20 atoms, 8 k-points, bands at 6 k-points, light settings): 2.0 to 2.8 min each on 32 vCPUs (AMD EPYC), summing to 13 min.", "BoltzTraP2, band interpolation and Boltzmann transport, 3 runs (20 atoms, 14 bands): from 17 s (1,026 irreducible k-points) to 38 s (2,047 irreducible k-points) on 4 vCPUs (Intel Xeon), summing to 84 s.", "BoltzTraP2, band interpolation and search for valleys (20 atoms, 14 bands, 419 irreducible k-points): 2 s on 4 vCPUs (Intel Xeon).", "Together these used 36 vCPU-hours."]}}